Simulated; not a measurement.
{"formula": "ZrCuAuIn", "space_group": "F-43m", "property": "Mössbauer parameters", "of": {"nucleus": "197Au"}, "method": {"name": "r²SCAN", "program": "dft", "known_error": "In our tests on ten salts, and no alloy, its splittings missed the measured ones by 0.4 mm/s on average, and by as much where they were small."}, "notes": ["The parameters are for atoms at rest. They are calculated with harder PAW data than usual. Velocities are for the γ ray of 77.3 keV.", "The line was fitted to shifts from −1.47 to +2.45 mm/s, so one outside that range may be further off.", "The values leave out spin–orbit coupling."], "structure": {"cell": {"a": 6.603}, "sites": [["Zr", "4a", 0, 0, 0], ["Cu", "4c", 0.25, 0.25, 0.25], ["Au", "4d", 0.75, 0.75, 0.75], ["In", "4b", 0.5, 0.5, 0.5]], "relaxed_in": "r²SCAN", "starting_structure": "a calculated one from the Open Quantum Materials Database"}, "values": {"sites": {"Au": {"isomer_shift_mm_per_s": null, "quadrupole_splitting_mm_per_s": 0}}}, "ground_state": {"method": "r²SCAN", "program": "dft", "energy_above_hull_meV_per_atom": 88, "magnetic_order": "none"}, "notes_on_the_results": {"notes": ["At Au the isomer shift comes out as +4.30 mm/s.", "By Löwdin's projections, Au's d orbitals hold 9.55 electrons. These counts move charge from anions to cations, so they compare only between sites with like neighbours, and to about 0.03 electron.", "The isomer shift is against a source in Pt, from the density at the nucleus by a straight line that is fitted to the measured shifts of 12 sites. It misses those by nearly a fifth of their range, so the shift isn't given as a value."]}, "run_times": {"this_property": ["r²SCAN single point with electric field gradients, 2 runs (4 atoms, 800 eV cutoff): 69 s (5,488 k-points) and 2.1 min (24×24×24 k-mesh) on 4 vCPUs (Intel Xeon).", "r²SCAN single point (4 atoms, 14×14×14 k-mesh): 20 s on 4 vCPUs (Intel Xeon).", "Together these used 14 vCPU-minutes."]}}